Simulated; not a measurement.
{"property": "formation energy and charge levels of a defect in a 2D semiconductor or insulator", "host": "monolayer GaS (GaSe type)", "formula": "GaS", "defect": "the atoms of CO on a site of S", "symbol": "CO_S", "series": ["Groups on a site of S, in monolayer GaS, with what is put in changing", "Monolayers with CO on the site of an anion, with the host changing"], "method": "Plane-wave PAW DFT in our DFT code, on a free-standing monolayer that repeats only in its plane, with no symmetry and no vibrations. r²SCAN+rVV10 made 86 rough relaxations in a cell of 48 sites at one k-point, from different sites, remade bonds, random moves and net spins, and from the lowest neutral shapes among 120 relaxations in a learned potential. The search had no starts from the learned potential PET-MAD. In 3,051 other cases its starts gave a neutral form over 0.1 eV (4% of a typical gap) below the other first starts' in 1.0%, and such a form of another defect in 2.4%. That test covered only neutral states. r²SCAN+rVV10 relaxed the lowest few at each charge in the main cell of 144 sites at Γ, and HSE06, which has no dispersion here, relaxed the lowest few of those, and each charge's shape at the next. r²SCAN+rVV10 also tried HSE06's lowest. rev-vdW-DF2 relaxed only r²SCAN+rVV10's lowest, or failing that HSE06's. Each of these three functionals has its own lattice, which is held. Forces were brought under 0.025 eV/Å. The charges from −2 to +2 were tried. The screened hybrid is a single point on HSE06's structure. It is r²SCAN with a share of exact exchange that follows the sheet's calculated screening, from 15% at short range to 100% at long range. Spin–orbit coupling is only in the values that name it, which are single points with any moment along the normal. Each listed charge's lowest state in the main cell was tested by our DFT code's search for lower electronic states. A charged cell is corrected to a lone defect by our own form of the dielectric-slab correction (after Komsa and others, Phys. Rev. X 4, 031044), with r²SCAN+rVV10's static polarisabilities and the far atoms' potentials.", "lab_check_and_known_error": "This kind missed its lab check for levels, sites and ionisation energies, and passed it for the type of doping. The levels were measured by tunnelling in Mo and W dichalcogenides on substrates, while these sheets are free, and are themselves uncertain by 0.1 to 0.35 eV. With spin–orbit shifts added, HSE06's one-electron levels missed 21 measured depths by 0.30 eV on average (14% of the gap, against a mark of 10%), mostly by being shallower, and ordered 87% of clearly different pairs rightly. Its charge transition levels missed 12 by 0.29 eV (15%), the screened hybrid's by 0.27 (14%), and both ordered only 55% rightly. HSE06 had the measured type of doping in 24 of 26 cases, and the site, shape or spin in 10 of 14, some of them measured on thicker crystals, and two hosts' ionisation energies missed by 3% on average. Before doubtful measurements were set aside those were 25 of 29, 10 of 15 and, for three hosts, 6%. No formation energy was checked against a measurement. In r²SCAN+rVV10, and mostly in Mo and W dichalcogenides, a cell about twice as large moved formation energies and levels by 0.02 eV on average (under 1% of the mean energy or gap), though a shallow carrier's can move by 0.2. In that functional VASP repeated 49 formation energies to 0.02 eV on average (0.7% of their mean size), and 99 levels to under 0.01 eV (0.3% of the gap). In 59 cases from across this kind, a search with three times the starts found an HSE06 state that was over 0.1 eV lower (4% of a typical gap) at 10 of 195 charges, by up to 0.85 eV, though at none in a Mo or W dichalcogenide.", "definitions": "A defect counts as named while its guests stay near their sites and no other atom leaves its own by most of a bond. Other defects of the same atoms, such as swaps, weren't searched in full. Charge transition levels are thermodynamic, between the lowest shapes and spins found at each charge, and include the weakly screened energy of charging a sheet in vacuum. Of the band gaps, only the screened hybrid's and G₀W₀'s have that energy too, so a level just beyond another method's edge (a negative depth) can be inside a free sheet's gap. The screened hybrid's depths can be a few tenths of an eV too large, as its gap is mostly wider than G₀W₀'s and lacks spin–orbit coupling. A substrate or a dielectric would narrow the gap, and make donors and acceptors shallower. A carrier spreads over the cell if its mean weight on the outer half of the atoms is over 60% of that on all. A charge that is only such a carrier isn't counted, and a method that doesn't hold a charge has no value for its levels. A defect that is positive at mid-gap acts as a donor, and one that is negative as an acceptor, while a neutral one may still be a deep trap. There two charges are given where a level lies within 0.1 eV, and a neutral defect's spread carrier counts as given up. The screening length is 2π times the in-plane polarisability. One-electron levels are Kohn–Sham eigenvalues above that method's valence band, aligned by the far atoms with no charge correction. They're among the ten bands on either side of the last filled one, less those that spread over the cell. Without spin or spin–orbit coupling each holds two electrons. HSE06's solid reservoirs have r²SCAN+rVV10's cells, which are scaled to its own minimum unless they hold layers, chains or molecules. In a limit that is rich in one of the host's elements, the monolayer sets the other's, and no further compound is considered. A method in which the monolayer is unstable against its elements has no such limits. Heights count from the bent sheet, and nearest atoms are in Å from the defect's middle, with z along the normal. Moments are Hirshfeld's. A small v is a vacancy.", "notes": ["CO_S(+1) is counted, in r²SCAN+rVV10 and the runs that start from it, with another shape. There: One C lies 0.38 Å inwards and 0.37 Å sideways from a site of S, with 1 O at 1.19 Å and 2 Ga at 2.15 Å. From it, that site's other neighbours are 1 Ga at 2.92 Å. One O lies 0.28 Å outwards and 0.62 Å sideways from a site of S, with 1 C at 1.19 Å.", "CO_S(+1) ended with another shape in rev-vdW-DF2 than it started with.", "CO_S(-2) is counted, in r²SCAN+rVV10 and the runs that start from it, with another shape. There: One C lies on a site of S, with 1 O at 1.26 Å and 3 Ga at 2.05 Å. One O lies 1.21 Å outwards from a site of S, with 1 C at 1.26 Å. Around a taken site of S, Ga–Ga has closed from 3.58 to 3.13 Å (×3).", "CO_S(-2) fits the model of its charge poorly, so its correction is less sure.", "In the screened hybrid the charge +2 isn't listed as stable, since it's the lowest only at Fermi levels where the perfect sheet itself traps carriers, or within 0.05 eV of those."], "host_values": {"lattice_constants_Å": {"HSE06": [3.598], "r²SCAN+rVV10": [3.577], "rev-vdW-DF2": [3.61]}, "bonds_in_HSE06_Å": {"Ga–S": [2.33], "Ga–Ga": [2.46]}, "band_gap_eV": {"HSE06": 3.24, "screened hybrid": 4.29, "r²SCAN+rVV10": 2.81, "rev-vdW-DF2": 2.43, "r²SCAN+rVV10 with spin–orbit coupling": 2.8, "G₀W₀ from r²SCAN, on HSE06's structure": 4.25}, "valence_band_from_the_vacuum_eV": {"HSE06": -6.78, "screened hybrid": -7.34, "r²SCAN+rVV10": -6.49, "rev-vdW-DF2": -6.45, "r²SCAN+rVV10 with spin–orbit coupling": -6.49}, "static_screening_length_in_r²SCAN+rVV10_Å": 32.8, "carriers_trapped_by_the_perfect_sheet": {"about": "In the same cells and methods, the sheet with no defect was searched for a pair of holes or of electrons that traps itself, from joined atoms and broken bonds, and in HSE06 for a single carrier, from a few distortions. A positive depth means that they are lower trapped than in the band, and a negative one that the state is metastable. No barrier to trapping was calculated, and none of this was checked against a measurement.", "states": [{"carriers": "two electrons", "structure_in_HSE06": "Of the host's atoms, these have drawn together: Ga–Ga from 4.36 to 2.71 Å. Of the host's atoms, these have drawn apart: Ga–S from 2.33 to 3.26 Å and Ga–S from 2.33 to 3.27 Å.", "transition": "(0/-2)", "below_the_conduction_band_eV": {"HSE06": -0.64, "screened hybrid": -0.13, "r²SCAN+rVV10": -0.77}}, {"carriers": "a hole", "structure_in_HSE06": "No bond is made or broken. The largest moment is 0.12 μB, on Ga.", "transition": "(+1/0)", "above_the_valence_band_eV": {"HSE06": -0.27, "screened hybrid": 0.25}}, {"carriers": "two holes", "structure_in_HSE06": "Of the host's atoms, these have drawn apart: Ga–Ga from 2.46 to 4.32 Å.", "transition": "(+2/0)", "above_the_valence_band_eV": {"HSE06": -0.43, "screened hybrid": 0.01, "r²SCAN+rVV10": -0.83}}]}, "formation_energy_eV_per_formula_unit": {"HSE06": -1.55, "r²SCAN+rVV10": -1.46, "rev-vdW-DF2": -1.28}}, "formation_energy_when_neutral_eV": {"from graphite, O₂ gas and α-S": {"HSE06": 1.98, "r²SCAN+rVV10": 1.84, "rev-vdW-DF2": 1.61}, "on the two limits": "They are lower bounds, since a guest's own compounds with the host's elements may form first, which can raise them by several eV.", "Ga-rich, with C from graphite and O from O₂ gas": {"HSE06": 0.43, "r²SCAN+rVV10": 0.38, "rev-vdW-DF2": 0.33}, "S-rich, with C from graphite and O from O₂ gas": {"HSE06": 1.98, "r²SCAN+rVV10": 1.84, "rev-vdW-DF2": 1.61}}, "charge_with_the_Fermi_level_at_mid_gap": {"HSE06": "0", "screened hybrid": "0", "r²SCAN+rVV10": "0", "rev-vdW-DF2": "0"}, "charges_stable_within_the_gap": {"HSE06": [1, 0, -1], "screened hybrid": [1, 0, -1, -2]}, "charge_transition_levels": [{"transition": "(+2/+1)", "from_the_vacuum_eV": {"HSE06": -7.03, "screened hybrid": -7.25, "r²SCAN+rVV10": -7.25, "rev-vdW-DF2": -7.16, "r²SCAN+rVV10 with spin–orbit coupling": -7.25}, "above_the_valence_band_eV": {"HSE06": -0.25, "screened hybrid": 0.08, "r²SCAN+rVV10": -0.75, "rev-vdW-DF2": -0.71, "r²SCAN+rVV10 with spin–orbit coupling": -0.75}, "below_the_conduction_band_eV": {"HSE06": 3.49, "screened hybrid": 4.21, "r²SCAN+rVV10": 3.56, "rev-vdW-DF2": 3.14, "r²SCAN+rVV10 with spin–orbit coupling": 3.56}, "notes_on_the_results": {"caution": ["In HSE06 and the screened hybrid the perfect sheet's own level for trapped holes is deeper than this one or within 0.2 eV of it, so in this step the defect holds them little better, if at all. At the charge +1, r²SCAN+rVV10 has another shape or spin than HSE06, and rev-vdW-DF2 starts from that."]}}, {"transition": "(+1/0)", "caution": "Some of these results are doubtful; see the notes after them.", "from_the_vacuum_eV": {"HSE06": -6.21, "screened hybrid": -6.32, "r²SCAN+rVV10": -6.19, "rev-vdW-DF2": -6.21, "r²SCAN+rVV10 with spin–orbit coupling": -6.19}, "above_the_valence_band_eV": {"HSE06": 0.57, "screened hybrid": 1.02, "r²SCAN+rVV10": 0.3, "rev-vdW-DF2": 0.23, "r²SCAN+rVV10 with spin–orbit coupling": 0.3}, "below_the_conduction_band_eV": {"HSE06": 2.67, "screened hybrid": 3.27, "r²SCAN+rVV10": 2.51, "rev-vdW-DF2": 2.19, "r²SCAN+rVV10 with spin–orbit coupling": 2.51}, "notes_on_the_results": {"caution": ["At the charge +1, r²SCAN+rVV10 has another shape or spin than HSE06, and rev-vdW-DF2 starts from that."]}}, {"transition": "(0/-1)", "from_the_vacuum_eV": {"HSE06": -4.23, "screened hybrid": -4.23, "r²SCAN+rVV10": -4.38, "rev-vdW-DF2": -4.57, "r²SCAN+rVV10 with spin–orbit coupling": -4.38}, "above_the_valence_band_eV": {"HSE06": 2.55, "screened hybrid": 3.1, "r²SCAN+rVV10": 2.11, "rev-vdW-DF2": 1.88, "r²SCAN+rVV10 with spin–orbit coupling": 2.11}, "below_the_conduction_band_eV": {"HSE06": 0.69, "screened hybrid": 1.19, "r²SCAN+rVV10": 0.7, "rev-vdW-DF2": 0.55, "r²SCAN+rVV10 with spin–orbit coupling": 0.7}}, {"transition": "(-1/-2)", "caution": "Some of these results are doubtful; see the notes after them.", "from_the_vacuum_eV": {"HSE06": -3.16, "screened hybrid": -3.28, "r²SCAN+rVV10": -3.25, "rev-vdW-DF2": -3.6, "r²SCAN+rVV10 with spin–orbit coupling": -3.25}, "above_the_valence_band_eV": {"HSE06": 3.61, "screened hybrid": 4.06, "r²SCAN+rVV10": 3.25, "rev-vdW-DF2": 2.84, "r²SCAN+rVV10 with spin–orbit coupling": 3.24}, "below_the_conduction_band_eV": {"HSE06": -0.38, "screened hybrid": 0.23, "r²SCAN+rVV10": -0.44, "rev-vdW-DF2": -0.42, "r²SCAN+rVV10 with spin–orbit coupling": -0.44}, "notes_on_the_results": {"caution": ["In HSE06 at the charge -2 the group has parted, so this level includes breaking its bond. At the charge -2, r²SCAN+rVV10 has another shape or spin than HSE06, and rev-vdW-DF2 starts from that."]}}], "agreement_of_the_methods": "HSE06, r²SCAN+rVV10 and rev-vdW-DF2 agree on the sign of the formation energy from the elements, and span 0.37 eV, or 19% of the largest. HSE06, screened hybrid, r²SCAN+rVV10 and rev-vdW-DF2 agree on its charge at mid-gap. From the vacuum, the 4 functionals' (+2/+1) levels span 0.22 eV, or 7% of HSE06's gap. From the vacuum, the 4 functionals' (+1/0) levels span 0.13 eV, or 4% of HSE06's gap. From the vacuum, the 4 functionals' (0/-1) levels span 0.34 eV, or 11% of HSE06's gap. From the vacuum, the 4 functionals' (-1/-2) levels span 0.44 eV, or 14% of HSE06's gap.", "states": [{"charge": 2, "method": "HSE06", "net_spin_μB": 0, "structure": "One C lies 0.68 Å outwards and 0.65 Å sideways from a site of S, with 1 O at 1.12 Å. From it, that site's other neighbours are 3 Ga at 2.40 and 3.51 (×2) Å. One O lies 1.72 Å outwards and 0.23 Å sideways from a site of S, with 1 C at 1.12 Å.", "Bader_charges_e": ["C +1.12", "O -1.12"], "one_electron_levels_in_the_gap_eV": {"HSE06": ["1.76: empty, 61% on Ga, 23% on S, 12% on C", "2.38: empty, 58% on Ga, 25% on S, 12% on C, 5% on O", "2.77: empty, 51% on Ga, 26% on S, 16% on C, 7% on O", "3.06 (×2): empty, 55% on Ga, 33% on S, 8% on C"], "r²SCAN+rVV10 with spin–orbit coupling": ["1.10 (×2): empty", "1.62 (×2): empty", "2.21 (×2): empty", "2.42 (×2): empty", "2.60 (×2): empty"]}, "charge_correction_eV": 3.14, "nearest_atoms": ["C 0.19 0.11 2.93", "O -0.19 -0.11 3.96", "Ga 1.63 0.94 1.20", "Ga -0.38 -2.77 0.99", "Ga -2.59 1.05 0.99", "S 3.26 -0.23 2.31", "S 1.43 2.93 2.31", "S 1.39 -3.32 2.29", "S -2.18 2.87 2.29", "S -3.96 -0.22 2.27", "S -2.17 -3.32 2.27"]}, {"charge": 1, "method": "HSE06", "net_spin_μB": 1, "structure": "One C lies 0.24 Å inwards and 0.37 Å sideways from a site of S, with 1 O at 1.17 Å and 2 Ga at 2.20 Å. From it, that site's other neighbours are 1 Ga at 3.03 Å. One O lies 0.59 Å outwards and 0.46 Å sideways from a site of S, with 1 C at 1.17 Å.", "largest_moments_μB": ["O 0.29", "C 0.24", "Ga 0.12", "Ga 0.12"], "Bader_charges_e": ["C +0.62", "O -1.14"], "one_electron_levels_in_the_gap_eV": {"HSE06": ["0.01: up, filled, 49% on S, 35% on Ga, 9% on C, 6% on O", "2.44: up, empty, 53% on Ga, 23% on S, 14% on C, 10% on O", "2.99: up, empty, 42% on Ga, 25% on C, 23% on S, 9% on O", "1.61: down, empty, 38% on Ga, 22% on C, 22% on O, 18% on S", "2.51: down, empty, 58% on Ga, 25% on S, 9% on C, 8% on O", "3.08: down, empty, 44% on Ga, 25% on S, 22% on C, 9% on O"], "r²SCAN+rVV10 with spin–orbit coupling": ["0.83: empty", "1.74: empty", "1.89: empty", "2.38 (×2): empty"]}, "charge_correction_eV": 0.78, "nearest_atoms": ["C 0.36 -0.21 2.03", "O -0.36 0.21 2.86", "Ga 0.10 -2.21 1.18", "Ga 1.97 1.02 1.18", "Ga -2.14 1.24 1.09", "S -3.60 0.00 2.31", "S -1.80 3.12 2.31", "S 1.88 -3.16 2.29", "S 3.68 -0.05 2.29", "S 1.82 3.05 2.30", "S -1.73 -3.10 2.30"]}, {"charge": 0, "method": "HSE06", "net_spin_μB": 0, "structure": "One C lies 0.47 Å inwards and 0.40 Å sideways from a site of S, with 1 O at 1.24 Å and 2 Ga at 2.03 Å. From it, that site's other neighbours are 1 Ga at 2.88 Å. One O lies 0.76 Å sideways from a site of S, with 1 C at 1.24 Å and 1 Ga at 1.95 Å.", "Bader_charges_e": ["C +0.30", "O -1.27"], "one_electron_levels_in_the_gap_eV": {"HSE06": ["0.50: filled, 36% on Ga, 23% on S, 22% on C, 19% on O", "2.79: empty, 44% on C, 26% on Ga, 16% on S, 14% on O"], "r²SCAN+rVV10 with spin–orbit coupling": ["0.64 (×2): filled", "2.04 (×2): empty"]}, "nearest_atoms": ["C -0.50 -0.29 1.88", "O 0.50 0.29 2.33", "Ga 1.93 1.12 1.29", "Ga -0.28 -2.22 1.30", "Ga -2.06 0.87 1.30", "S 3.58 -0.06 2.36", "S 1.74 3.14 2.36", "S -3.87 -0.14 2.34", "S -2.06 -3.28 2.34", "S -1.93 2.98 2.34", "S 1.61 -3.16 2.34"], "next_states_found": [{"higher_by_eV": {"HSE06": 0.35}, "net_spin_μB": 2, "structure": "One C lies 0.21 Å inwards from a site of S, with 1 O at 1.22 Å and 3 Ga at 2.18 Å. One O lies 1.01 Å outwards from a site of S, with 1 C at 1.22 Å."}]}, {"charge": -1, "method": "HSE06", "net_spin_μB": 1, "structure": "One C lies 0.15 Å inwards from a site of S, with 1 O at 1.26 Å and 3 Ga at 2.06, 2.08 and 2.11 Å. One O lies 1.10 Å outwards and 0.10 Å sideways from a site of S, with 1 C at 1.26 Å.", "largest_moments_μB": ["O 0.44", "C 0.14", "Ga 0.14", "Ga 0.05", "Ga 0.05"], "Bader_charges_e": ["C -0.05", "O -1.04"], "one_electron_levels_in_the_gap_eV": {"HSE06": ["0.05 (×2): up, filled, 64% on S, 35% on Ga", "0.10: up, filled, 64% on S, 35% on Ga", "0.94: up, filled, 35% on Ga, 23% on O, 22% on C, 19% on S", "1.22: up, filled, 36% on Ga, 28% on O, 19% on C, 17% on S", "0.07 (×2): down, filled, 64% on S, 35% on Ga", "0.12: down, filled, 64% on S, 36% on Ga", "1.44: down, filled, 36% on Ga, 30% on O, 17% on C, 17% on S", "2.82: down, empty, 40% on Ga, 30% on O, 19% on S, 11% on C"], "r²SCAN+rVV10 with spin–orbit coupling": ["0.05 (×3): filled", "0.09 (×2): filled", "0.11: filled", "1.01: filled", "1.30: filled", "1.50: filled", "2.14: empty"]}, "charge_correction_eV": 0.81, "nearest_atoms": ["C 0.06 -0.03 2.15", "O -0.06 0.03 3.40", "Ga 1.64 0.96 1.27", "Ga -0.06 -1.90 1.27", "Ga -1.62 0.89 1.25", "S 1.78 -3.10 2.27", "S 3.58 -0.01 2.28", "S -1.75 3.04 2.29", "S -3.54 -0.04 2.30", "S 1.82 3.09 2.31", "S -1.79 -3.14 2.31"], "next_states_found": [{"higher_by_eV": {"HSE06": 0.15}, "net_spin_μB": 1, "structure": "One C lies 0.38 Å inwards and 0.35 Å sideways from a site of S, with 1 O at 1.33 Å and 2 Ga at 1.97 Å. From it, that site's other neighbours are 1 Ga at 2.65 Å. One O lies 0.25 Å outwards and 0.81 Å sideways from a site of S, with 1 C at 1.33 Å and 1 Ga at 1.85 Å."}, {"higher_by_eV": {"HSE06": 0.71}, "net_spin_μB": 1, "structure": "One C lies 0.19 Å from the sheet's middle plane, in a hollow, with 3 Ga at 1.91 (×2) and 2.06 Å. One O lies 0.32 Å inwards and 0.10 Å sideways from a site of S, with 3 Ga at 1.92, 1.95 and 1.97 Å. Around a taken site of S, Ga–Ga has closed from 3.60 to 3.09 Å and Ga–Ga has closed from 3.60 to 3.15 Å. Of the host's atoms, these have drawn apart: Ga–Ga from 2.46 to 3.45 Å and Ga–S from 2.33 to 3.14 Å."}]}, {"charge": -2, "method": "HSE06", "net_spin_μB": 0, "structure": "One Ga lies 0.45 Å inwards and 0.86 Å sideways from a site of Ga, with 1 O at 1.97 Å, 1 C at 2.05 Å, 2 Ga at 2.41 and 2.72 Å and 1 S at 2.46 Å. From it, that site's other neighbours are 1 S at 3.23 Å. One C lies 0.05 Å from the sheet's middle plane, in a hollow, with 4 Ga at 1.90 (×2), 2.02 and 2.05 Å. One O lies 0.29 Å inwards and 0.15 Å sideways from a site of S, with 3 Ga at 1.87, 1.97 and 2.01 Å. Those two sites are 2.34 Å apart. Of the host's atoms, these have drawn apart: Ga–Ga from 2.46 to 3.32 Å and Ga–S from 2.33 to 3.18 Å.", "Bader_charges_e": ["Ga +1.06", "C -1.64", "O -1.30"], "one_electron_levels_in_the_gap_eV": {"HSE06": ["0.10: filled, 61% on S, 38% on Ga", "0.15 (×2): filled, 64% on S, 34% on Ga", "0.72: filled, 49% on S, 41% on Ga, 9% on C", "1.14: filled, 35% on Ga, 34% on C, 28% on S"], "r²SCAN+rVV10 with spin–orbit coupling": ["0.19 (×6): filled", "2.02 (×4): filled"]}, "charge_correction_eV": 3.1, "nearest_atoms": ["Ga -0.94 0.17 0.66", "C 0.84 0.80 -0.13", "O 0.10 -0.97 1.89", "Ga 0.02 -2.69 1.15", "Ga 1.63 0.29 1.52", "Ga 1.56 0.19 -1.79", "Ga 0.35 2.62 -0.87", "S -1.64 2.05 2.08", "S -3.55 -0.86 2.27", "Ga -1.86 -0.03 -1.56", "Ga 0.13 3.42 1.41", "S 1.87 2.38 -2.69", "S 1.84 2.35 2.68", "S 1.75 -3.91 2.22", "S -0.13 -1.04 -2.87", "Ga -3.48 3.18 1.19", "S 3.53 -0.84 2.26", "S -1.75 -3.87 2.18", "Ga -5.28 0.11 1.23", "Ga -3.61 -2.82 1.20", "S -1.65 2.21 -2.22"], "next_states_found": [{"higher_by_eV": {"HSE06": 0.02}, "net_spin_μB": 0, "structure": "One C lies on a site of S, with 1 O at 1.25 Å and 3 Ga at 2.06 Å. One O lies 1.24 Å outwards from a site of S, with 1 C at 1.25 Å. Around a taken site of S, Ga–Ga has closed from 3.60 to 3.13 Å and Ga–Ga has closed from 3.60 to 3.14 Å (×2)."}]}], "lowest_neutral_shapes_of_the_search": [{"method": "r²SCAN+rVV10, roughly, in the small cell", "above_the_lowest_eV": 0.0, "net_spin_μB": 0, "structure": "One C lies 0.45 Å inwards and 0.38 Å sideways from a site of S, with 1 O at 1.25 Å and 2 Ga at 2.02 Å. From it, that site's other neighbours are 1 Ga at 2.80 Å. One O lies 0.08 Å outwards and 0.75 Å sideways from a site of S, with 1 C at 1.25 Å and 1 Ga at 1.96 Å."}, {"method": "r²SCAN+rVV10, roughly, in the small cell", "above_the_lowest_eV": 1.03, "net_spin_μB": 0, "structure": "One C lies 0.16 Å from the sheet's middle plane, in a hollow, with 5 Ga at 2.10 (×4) and 2.23 Å. One O lies 0.16 Å inwards and 0.13 Å sideways from a site of S, with 3 Ga at 1.93 Å. Of the host's atoms, these have drawn together: Ga–Ga from 3.58 to 2.69 Å. Of the host's atoms, these have drawn apart: Ga–Ga from 2.44 to 2.97 Å and Ga–Ga from 2.44 to 2.98 Å."}], "run_times": ["r²SCAN+rVV10 single point in our DFT code (48 atoms): 14 s on 4 vCPUs (AMD EPYC).", "r²SCAN+rVV10 rough relaxations of the search, up to eight in turn, in our DFT code, 16 runs (49 atoms): 123 to 1,451 s each on 4 vCPUs (AMD EPYC 9755).", "relaxations with a learned potential, and not DFT (49 atoms): 7 s on one shared H100.", "r²SCAN+rVV10 single point in our DFT code, 7 runs (144 to 145 atoms): 40 to 301 s each on 16 vCPUs (AMD EPYC, AMD EPYC 9755, Intel Xeon 6975P-C).", "r²SCAN+rVV10 relaxation in our DFT code, 12 runs (145 atoms): 216 to 567 s each on 16 vCPUs (AMD EPYC 9755, Intel Xeon 6975P-C, Intel Xeon Platinum 8488C).", "HSE06 single point in our DFT code (144 atoms): 17 s on one H200.", "HSE06 relaxation in our DFT code, 17 runs (145 atoms): 17 to 47 s each on one H100.", "HSE06 search for a lower electronic state in our DFT code, 6 runs (145 atoms): 47 to 76 s each on one H100.", "r²SCAN+rVV10 search for a lower electronic state in our DFT code, 6 runs (145 atoms): 402 to 757 s each on 16 vCPUs (AMD EPYC 9755, Intel Xeon 6975P-C).", "screened hybrid single point in our DFT code (144 atoms): 36 s on one H200.", "screened hybrid single point with a search for a lower electronic state in our DFT code, 5 runs (145 atoms): 64 to 180 s each on one H100.", "rev-vdW-DF2 single point in our DFT code (144 atoms): 67 s on 16 vCPUs (AMD EPYC).", "rev-vdW-DF2 relaxation with a search for a lower electronic state in our DFT code, 5 runs (145 atoms): 186 to 1,036 s each on 16 vCPUs (AMD EPYC 9755, Intel Xeon 6975P-C).", "r²SCAN+rVV10 spin–orbit single point in our DFT code (144 atoms): 14 s on one H200.", "r²SCAN+rVV10 spin–orbit single point with a search for a lower electronic state in our DFT code, 5 runs (145 atoms): 15 to 47 s each on one H100."]}